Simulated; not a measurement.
{"formula": "Ba3NiIr2O9", "space_group": "P6_3/mmc", "property": "surface energy and work function", "of": {"face": "(1 0 -1 1)", "terminations": ["Ba2O6, with Ir at 0.31 Å beneath it as cut", "BaO, with Ni at 0.38 Å beneath it as cut"]}, "method": {"name": "r²SCAN on a slab", "program": "dft", "known_error": "In our r²SCAN tests on four faces of Fe and Ni, work functions were 0.25 to 1.0 eV too low, and Fe's mean surface energy matched measurement; other magnets' are untested."}, "notes": ["The surface stress is rough: in our test on one face of a metal, it went from 0.8 to 1.9 N/m with the mesh and the thickness.", "The moments are sizes, for each element's outermost atoms, however deep those lie. Each is within a sphere whose radius is about 0.4 of its atom's shortest bond, so a change in that bond at the face changes the value by that alone.", "The cut breaks 25.4 Ba–O (2.88 to 2.94 Å), 4.6 Ni–O (2.05 Å) and 1.2 Ir–O (1.94 Å) bonds per nm², for the two new faces together.", "The slab's two sides differ, so its energy and stress are their means, and any pair of numbers is in the order of the terminations.", "The slab's atoms weren't shaken in DFT, so any distortion that orders the orbitals at the face may have been missed. In our tests with a U on six faces whose ions have a choice of orbitals, shaking lowered two surface energies, by 12 and 23%.", "The slab is bare and stoichiometric. A learned potential (PET-OMat) chose its cut and starting positions, from which r²SCAN relaxed it, with its middle held. A reconstruction may have been missed, and no other thickness was tried.", "The values leave out spin–orbit coupling.", "The remaining notes are on the crystal's structure and ground state.", "Without a U, r²SCAN can turn an insulating oxide or halide with moments into a metal.", "The magnetic orders were compared without spin–orbit coupling, which is strong on Ir, and can change which is lowest.", "r²SCAN can give a metal moments that are too large, or that the real one lacks, and can choose the wrong order."], "caution": "Some of these results are doubtful; see the notes after them.", "structure": {"cell": {"a": 5.751, "c": 14.201}, "sites": [["Ba", "2b", 0, 0, 0.25], ["Ba", "4f", "1/3", "2/3", 0.0855], ["Ni", "2a", 0, 0, 0], ["Ir", "4f", "1/3", "2/3", 0.6563], ["O", "6h", 0.5133, 0.0266, 0.25], ["O", "12k", 0.1697, 0.3394, 0.582]], "relaxed_in": "r²SCAN", "starting_structure": "a calculated one from the Materials Project", "slab": {"atoms": 90, "thickness_A": 14.1, "surface_cell": {"a": 5.75, "b": 15.32, "gamma": 79.2}}}, "values": {"mean_surface_energy_J_per_m2": 0.86, "work_function_eV": [4.09, 3.15], "mean_tensile_surface_stress_averaged_over_directions_N_per_m": 0.6, "outer_atoms_move_out_from_slab_middle_A": [{"Ba": -0.07, "O": {"least": -0.17, "greatest": 0.04}}, {"O": -0.07, "Ba": -0.24}], "moment_within_spheres_of_topmost_atoms_μB": [{"Ir": 0.52, "Ni": 1.56}, {"Ir": 0.81, "Ni": 0.99}], "their_moment_within_spheres_in_the_crystal_μB": [{"Ir": 0.82, "Ni": 1.73}, {"Ir": 0.82, "Ni": 1.73}]}, "ground_state": {"method": "r²SCAN", "program": "dft", "energy_above_hull_meV_per_atom": 16, "magnetic_order": "ferromagnetic"}, "notes_on_the_results": {"notes": ["The slab was started in the crystal's magnetic order, and no other was tried, but the spins of some Ir atoms near a face turned over.", "In r²SCAN+U (U = 2.4 eV on Ni) the crystal is a metal. Here it's relaxed and cut without the U, which our slabs keep only for closed shells, or for magnets with a clear gap. The slab's d or f electrons may still have settled in other orbitals than the crystal's, which isn't checked directly.", "Another cut of this face gives 0.89 J/m², as the mean of its two sides.", "The remaining notes are on the crystal's structure and ground state.", "The Ir ions lie on a symmetry axis and, by a rough count from the net moment, may have their d level partly filled. Uniform strains that split it led to no clearly lower state, but no run started from a Jahn–Teller distortion that alternates from ion to ion. So r²SCAN could have missed a gap that needs such a distortion, or an order of the orbitals or charges.", "Spin–orbit coupling takes the ground state's density of states at the Fermi level from 0.48 to 0.29 per eV per atom."]}, "run_times": {"this_property": ["The learned potential PET-OMat, first guess at the structure, which DFT may not use (30 atoms): 10 s on 4 vCPUs (AMD EPYC).", "The learned potential PET-OMat, screening and relaxations of candidate slabs, 4 runs: from 1.7 min (at most 96 atoms, 1 face) to 4.5 min (at most 154 atoms, 6 faces) on 16 vCPUs, summing to 12 min.", "r²SCAN relaxation in a fixed cell, 5 runs (spin-polarised, cell with vacuum): from 52 s (30 atoms, 49 k-points, 7 steps) to 24 min (90 atoms, 21 k-points, 14 steps) on 16 vCPUs (AMD EPYC), summing to 53 min.", "r²SCAN single point, 9 runs (spin-polarised): from 45 s (30 atoms, 500 k-points) to 16 min (90 atoms, 40 k-points, cell with vacuum) on 16 vCPUs (AMD EPYC), summing to 53 min.", "Together these used 32 vCPU-hours.", "These runs were for 5 cuts of its faces together."]}}